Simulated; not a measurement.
{"fragment": "CHCHNH", "formula": "C2H3N", "face": "NiSi₂(111)", "about": "Part of a network of reactions for the thermal atomic layer deposition of NiSi2 on itself. The slab was cut from the crystal at rev-vdW-DF2's lattice (a = 5.437 Å), and is 10.9 Å thick, with its lowest 50% of atoms held and Si outermost. In rev-vdW-DF2 it had the lowest surface energy of 18 endings of 9 low-index faces that aren't polar, each in its smallest cell, at chemical potentials midway between those of the film's equilibria with its two neighbouring solids. In rev-vdW-DF2's tests of this slab with Cl, CO and an adatom, a finer k-mesh than the energies' moved an energy of adsorption by up to 0.02 eV (2.5%), a wider cell (where the site was the same) by 0.009 eV (1.1%), and more held layers by 0.01 eV (1.2%), where the percentages are of those energies' mean size.", "method": "Plane-wave PAW DFT. rev-vdW-DF2 made the structures and vibrations, from starts that learned potentials proposed, and r²SCAN+rVV10, optB88-vdW and RPBE are single points on those structures. optB88-vdW is close kin to rev-vdW-DF2, so their agreement shows little, and RPBE has no dispersion, so it binds large fragments too weakly. A star marks what is adsorbed. Each fragment is alone in its cell on a clean face, where a film that grows is crowded and rough. Energies are electronic, with no zero-point energy unless they say so. The slab is Ni36Si72, with its lowest 54 atoms held, in a cell of 1.15 nm² by 27.5 Å, with a dipole correction. Its k-mesh is 2×2 shifted for structures and 3×3 shifted for energies, which are extrapolated from a Gaussian smearing of 0.2 eV. Each energy had a search for lower electronic states. rev-vdW-DF2's also tested for a magnet, and the other methods have spin only where it found one. Free molecules and solids were relaxed in rev-vdW-DF2 too, in cells and meshes of their own, and each method has one cutoff for them and the slab. Atoms count as bonded within 1.22 times the sum of their covalent radii plus 0.1 Å, and hollows of different stacking aren't told apart. Wavenumbers are with the slab held still, so by the reduced mass the stretch of a bond to one of its atoms is too low, by up to about half where that atom is much the lighter.", "search": "The learned potential PET-MAD relaxed 112 starts, which were made by docking it at random sites. It then tried 64 changes to the lowest. Another learned potential relaxed 144 more starts. DFT relaxed 3 of the proposed structures.", "known_errors": ["Against 9 binding energies of H, O and small molecules on Ru, Rh and Ir, derived from measurements, the mean absolute error was 0.33 eV (29% of the mean size) in rev-vdW-DF2, 0.49 (43%) in r²SCAN+rVV10, 0.33 (29%) in optB88-vdW and 0.29 (25%) in RPBE. In rev-vdW-DF2, all of them were too strong. RPBE's error is mostly that of NH₃ and two alkanes, which it binds too weakly or not at all. In rev-vdW-DF2, 7 differences between them of over 0.2 eV (0.61 on average) were 25% off, and 100% had the right sign. So rev-vdW-DF2 missed our pass mark (0.2 eV and 25%, with differences under 50% off and 85% right in sign). Trends between faces are barely tested. No measured case had a halogen, a precursor or a large ligand, or was on Mo or a compound.", "A random 75 early fragments were searched again, about three times as hard and from another seed. In rev-vdW-DF2 that found a state over 0.1 eV lower (3% of a mean formation energy) in 6 of them, by at most 0.8 eV. The larger ones among them had had about 50 to 65 starts on PET-MAD, where later ones have 112."], "first_starts_that_became_something_else_on_PET-MAD": {"cyclo[CHCHNH]*": 1}, "formation_energy_eV": {"reaction": "2 CH4(g) + NH3(g) → CHCHNH* + 4 H2(g)", "rev-vdW-DF2": 1.99, "r²SCAN+rVV10": 2.19, "optB88-vdW": 1.87, "RPBE": 2.82, "range": "0.95 eV, 43% of their mean size (0.32 eV without RPBE)", "signs": "agree"}, "in_rev-vdW-DF2": {"bonded": "C to 1 Si; N to 1 Si", "bonds_to_the_slab_Å": {"C1–Si(s)": [1.86], "N5–Si(s)": [1.78]}, "own_bonds_Å": {"C1–H2": 1.1, "C1–C3": 1.37, "C3–H4": 1.1, "C3–N5": 1.38, "N5–H6": 1.02}, "bader_charge_e": -1.37, "bader_charges_e": {"C1": -0.76, "H2": 0.03, "C3": 0.4, "H4": 0.03, "N5": -1.45, "H6": 0.38}, "work_function_eV": {"clean": 4.74, "with_it": 4.3}, "largest_move_of_a_slab_atom_Å": 0.21, "poses_and_their_eV_above_it_on_the_structures_mesh": [["C to 1 Si; N to 1 Si", 0.0], ["C to 1 Ni and 1 Si; N to 1 Si", 0.17], ["C to 1 Si; N to 1 Ni and 1 Si", 0.38]], "structure_Å": "C1 0.00 0.00 1.83; H2 0.35 0.72 2.58; C3 -0.62 -1.10 2.36; H4 -0.69 -1.15 3.45; N5 -1.22 -2.19 1.76; H6 -1.62 -2.84 2.43; Si(s) 0.36 0.44 0.07; Si(s) -1.41 -2.66 0.05"}, "run_times": ["a search for a fragment's poses with the learned potential PET-MAD (114 atoms): 775 s on 16 vCPUs (AMD EPYC).", "relaxations with a learned potential, and not DFT (114 atoms): 15 s on one shared H100.", "rev-vdW-DF2 relaxation of a slab, 4 runs (108 to 114 atoms): 33 to 294 s each on 16 vCPUs (AMD EPYC, Intel Xeon).", "rev-vdW-DF2 single point on a slab, with a search for lower electronic states, 3 runs (108 to 114 atoms): 26 to 436 s each on 16 vCPUs (AMD EPYC, Intel Xeon).", "r²SCAN+rVV10 single point on a slab, with a search for lower electronic states, 2 runs (108 to 114 atoms): 128 to 284 s each on 16 vCPUs (AMD EPYC, Intel Xeon).", "optB88-vdW single point on a slab, with a search for lower electronic states, 2 runs (108 to 114 atoms): 47 to 53 s each on 16 vCPUs (AMD EPYC).", "RPBE single point on a slab, with a search for lower electronic states, 2 runs (108 to 114 atoms): 45 to 56 s each on 16 vCPUs (AMD EPYC).", "rev-vdW-DF2 force constants of an adsorbate by finite differences in the DFT code (114 atoms): 892 s on 16 vCPUs (AMD EPYC)."]}